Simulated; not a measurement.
{"formula": "Ba2CaSi4B2O14", "space_group": "I-42m", "property": "lattice thermal conductivity", "of": {"temperature_K": 600}, "method": {"name": "the phonons' Boltzmann equation with three-phonon, four-phonon and isotope scattering, and wave-like tunnelling between branches, on forces from r²SCAN", "program": "The DFT code, phono3py 4.13 and FourPhonon 1.3, with our own scripts for the force constants", "known_error": "In our test of r²SCAN near 300 K on 7 crystals with such strongly damped phonons, it was typically a factor of 1.4 from the measured value, and mostly too low."}, "notes": ["The conductivity is a mean over directions, for the perfect lattice as it is at 0 K, whether or not that survives to this temperature.", "The force constants were fitted to the forces in 36 randomly displaced supercells, with Born charges found by perturbation theory with r²SCAN.", "The strongest bonds set the cubic forces' share, which says little of a loosely held atom.", "The carriers' medians are weighted by the heat that each mode carries, and that of the free path needn't be the product of the other two. These medians follow whichever modes still carry the heat, so more scattering can raise them.", "Branches are counted from the lowest at each wavevector.", "The phonons' mesh has 90 wavevectors, and a listed mode's share of the heat is that of all its equivalent wavevectors together. The modes nearest Γ also stand for the longer waves that the mesh misses, so their shares, and those of the lowest frequencies, depend on the mesh. The four-phonon rates are sampled at random, so the lifetime and share of a mode that is scattered mostly that way can be far off.", "Tunnelling between branches is in the conductivity, and is left out of the shares of the heat and of the medians.", "The grains' walls are taken to scatter every phonon. The values by axis within one grain have the bulk crystal's tunnelling.", "An element's sites are numbered in the order in which the structure lists them.", "Wavevectors q are in the reciprocal axes of the conventional cell.", "The remaining notes are on the crystal's structure and ground state.", "The gap in r²SCAN is typically 20 to 30% too narrow, by our tests."], "caution": "Some of these results are doubtful; see the notes after them.", "structure": {"cell": {"a": 10.947, "c": 10.296}, "sites": [["Ba", "8i", 0.2048, 0.2048, 0.4991], ["Ca", "4e", 0, 0, 0.2553], ["Si", "16j", 0.0146, 0.2987, 0.7636], ["B", "8f", 0.167, 0, 0], ["O", "8i", 0.0937, 0.0937, 0.0664], ["O", "16j", 0.0029, 0.1969, 0.3455], ["O", "16j", 0.0604, 0.2462, 0.9023], ["O", "16j", 0.1107, 0.3765, 0.2116]], "relaxed_in": "r²SCAN", "starting_structure": "a measured one from the Crystallography Open Database"}, "values": {"conductivity_W_per_m_K": 1.5, "conductivity_by_axis_W_per_m_K": {"a": 1.6, "b": 1.6, "c": 1.2}, "isotopically_pure_conductivity_W_per_m_K": 1.5, "conductivity_in_100_nm_grains_W_per_m_K": 1.4, "conductivity_by_axis_within_one_100_nm_grain_W_per_m_K": {"a": 1.5, "b": 1.5, "c": 1.2}, "frequency_below_which_heat_is_carried_in_100_nm_grains_cm-1": {"50%": 80, "90%": 562}, "percent_of_heat_by_the_lowest_three_branches_in_100_nm_grains": 40, "lattice_thermal_diffusivity_mm2_per_s": 0.56, "isochoric_heat_capacity_MJ_per_m3_K": 2.63, "heat_carriers": {"median_free_path_nm": 2.3, "median_speed_km_per_s": 2.3, "median_lifetime_ps": 1.2, "percent_of_heat_capacity_that_carries_half_the_heat": 0.85}, "frequency_below_which_heat_is_carried_cm-1": {"50%": 68, "90%": 525}, "percent_of_heat_by_frequency_cm-1": {"0 to 100": 56, "100 to 200": 17, "200 to 300": 5, "300 to 400": 5, "400 to 500": 7, "500 to 600": 5, "600 to 700": 3, "over 700": 3}, "percent_of_heat_by_branch": {"1": 14, "2": 28, "3": 3, "4": 3, "5": 1, "6": 5, "7 to 138": 46}, "modes_that_carry_the_most_heat": [{"branch": 2, "at": "q = (1/3, 0, 1/5)", "equivalent_wavevectors": 8, "frequency_cm-1": 42, "speed_km_per_s": 3.1, "lifetime_ps": 6.9, "percent_of_heat": 11.6}, {"branch": 2, "at": "q = (1/3, 0, 0)", "equivalent_wavevectors": 4, "frequency_cm-1": 35, "speed_km_per_s": 3.2, "lifetime_ps": 7.5, "percent_of_heat": 8.7}, {"branch": 1, "at": "q = (1/3, 0, 1/5)", "equivalent_wavevectors": 8, "frequency_cm-1": 38, "speed_km_per_s": 2.4, "lifetime_ps": 4.0, "percent_of_heat": 4.1}, {"branch": 1, "at": "q = (0, 0, 1/5)", "equivalent_wavevectors": 2, "frequency_cm-1": 22, "speed_km_per_s": 3.1, "lifetime_ps": 14, "percent_of_heat": 3.7}, {"branch": 2, "at": "q = (0, 0, 1/5)", "equivalent_wavevectors": 2, "frequency_cm-1": 22, "speed_km_per_s": 3.1, "lifetime_ps": 14, "percent_of_heat": 3.7}, {"branch": 1, "at": "q = (1/3, 0, 0)", "equivalent_wavevectors": 4, "frequency_cm-1": 32, "speed_km_per_s": 2.5, "lifetime_ps": 4.3, "percent_of_heat": 3.1}, {"branch": 6, "at": "q = (1/3, 0, 0)", "equivalent_wavevectors": 4, "frequency_cm-1": 68, "speed_km_per_s": 4.0, "lifetime_ps": 1.6, "percent_of_heat": 2.9}, {"branch": 2, "at": "q = (1/3, 1/3, 0)", "equivalent_wavevectors": 4, "frequency_cm-1": 49, "speed_km_per_s": 2.5, "lifetime_ps": 3.6, "percent_of_heat": 2.0}], "heat_capacity_weighted_anharmonic_linewidth_percent_of_frequency": 5.7, "that_linewidth_without_four_phonon_scattering_percent": 3.2, "cubic_forces_at_classical_thermal_displacements_percent_of_harmonic": 18, "four_phonon_percent_of_heat_carrying_phonons_scattering": 20, "tunnelling_percent_of_conductivity": 60}, "ground_state": {"method": "r²SCAN", "program": "dft", "energy_above_hull_meV_per_atom": 0, "magnetic_order": "none"}, "notes_on_the_results": {"notes": ["The conductivity would be 21% higher without four-phonon scattering, and unchanged in the relaxation-time approximation.", "Our own correction for the longest sound waves, which phono3py's mesh samples poorly, gives 6% of the conductivity.", "Tunnelling isn't calculated again for the mean values without four-phonon scattering, with one isotope of each element and in grains, but is held at 0.88 W/(m K).", "By the fitted force constants, the lowest optical mode at Γ is 51 cm⁻¹, moving the atoms mostly perpendicular to c, with 74% of its kinetic energy on Ba and 24% on O (11% on O2); and the lowest mode of the waves that double the cell, at the zone-boundary point q = (0, 0, 1), is 50 cm⁻¹, with 52% of its kinetic energy on Ba and 31% on O (14% on O2 and 10% on O4).", "At 600 K its phonons are strongly damped. Heat then also shifts their frequencies, which is left out, and can change the value by a third or more.", "A separate calculation of its harmonic spectrum, by frozen waves, found no imaginary mode at its own wavevectors."]}, "run_times": {"this_property": ["Drawing of randomly displaced supercells: 4 s on 4 vCPUs (AMD EPYC).", "r²SCAN single point, 40 runs: from 15 s (184 atoms, 2 k-points) to 79 s (230 atoms, 4 k-points) on 16 vCPUs (AMD EPYC), summing to 23 min.", "r²SCAN DFPT permittivity and Born charges with their ground state (46 atoms, 3×3×3 k-mesh, further k-points of its own for the field's response): 30 s on 16 vCPUs (AMD EPYC).", "phono3py and FourPhonon, phonon Boltzmann transport with three-phonon scattering and randomly sampled four-phonon processes, after a fit of force constants to given forces (46 atoms, 90 three-phonon q-points): 5.9 min on 16 vCPUs (Intel Xeon).", "Together these used 7.9 vCPU-hours."]}}